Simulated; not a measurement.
{"formula": "Ba2As6O11", "space_group": "P1", "property": "relaxed structure and formation energy", "method": {"name": "r²SCAN", "program": "dft", "known_error": "On oxides and halides in our tests, it missed measured formation enthalpies by 0.07 eV per atom and volumes by 1% on average. Its competing phases and elements may have used one too. Put on one zero, their energies agreed within 0.13 meV per atom in nine of ten, but about one magnetic run in fifty ended in another state."}, "notes": ["A learned potential took the relaxation's first steps, and DFT finished it. No distortion of lower symmetry was looked for, except any that an order of spins or orbitals brings, so the crystal may be unstable against one.", "The hull is built from a list of measured and predicted phases of these elements, in the same method. Most of those were relaxed by a learned potential and then loosely by DFT, which in a few left the potential's cell as it was.", "A label such as Ba1 counts that element's sites, in the structure's order.", "The formation energy is relative to bcc Ba, black As (not its usual form) and O₂ molecules.", "The gap in r²SCAN is typically 20 to 30% too narrow, by our tests."], "structure": {"cell": {"a": 5.278, "b": 7.129, "c": 9.105, "alpha": 71.04, "beta": 86.42, "gamma": 82.83}, "sites": [["Ba", "1a", 0, 0, 0], ["Ba", "1a", 0.4692, 0.6168, 0.8624], ["As", "1a", 0.0404, 0.897, 0.5439], ["As", "1a", 0.4887, 0.7026, 0.3467], ["As", "1a", 0.499, 0.1804, 0.2658], ["As", "1a", 0.507, 0.166, 0.7059], ["As", "1a", 0.969, 0.4379, 0.1805], ["As", "1a", 0.9818, 0.4286, 0.6164], ["O", "1a", 0.1142, 0.9579, 0.7], ["O", "1a", 0.2365, 0.71, 0.2395], ["O", "1a", 0.2379, 0.2655, 0.1332], ["O", "1a", 0.2361, 0.3325, 0.7545], ["O", "1a", 0.3532, 0.7672, 0.5164], ["O", "1a", 0.5249, 0.9853, 0.881], ["O", "1a", 0.597, 0.9484, 0.2354], ["O", "1a", 0.7231, 0.3052, 0.1222], ["O", "1a", 0.7378, 0.3207, 0.753], ["O", "1a", 0.9052, 0.6612, 0.6535], ["O", "1a", 0.964, 0.62, 0.0066]], "relaxed_in": "r²SCAN", "before_relaxation": {"source": "a calculated one from the Alexandria database", "space_group": "P1", "cell": {"a": 5.35, "b": 7.249, "c": 9.415, "alpha": 70.92, "beta": 86.68, "gamma": 83.57}, "sites": [["Ba", "1a", 0, 0, 0], ["Ba", "1a", 0.4711, 0.6139, 0.8546], ["As", "1a", 0.0471, 0.8941, 0.5454], ["As", "1a", 0.482, 0.7097, 0.3444], ["As", "1a", 0.5016, 0.1852, 0.2623], ["As", "1a", 0.5043, 0.1575, 0.7082], ["As", "1a", 0.9731, 0.4436, 0.1763], ["As", "1a", 0.9831, 0.4232, 0.62], ["O", "1a", 0.1271, 0.9564, 0.6979], ["O", "1a", 0.2185, 0.7219, 0.2458], ["O", "1a", 0.2331, 0.2611, 0.1367], ["O", "1a", 0.2386, 0.3263, 0.7559], ["O", "1a", 0.3618, 0.7715, 0.5152], ["O", "1a", 0.5251, 0.9776, 0.8816], ["O", "1a", 0.6027, 0.9542, 0.2333], ["O", "1a", 0.7183, 0.3173, 0.1168], ["O", "1a", 0.7393, 0.3149, 0.7549], ["O", "1a", 0.9136, 0.6555, 0.6569], ["O", "1a", 0.9842, 0.6227, 0.0037]]}}, "values": {"formation_energy_eV_per_atom": -1.792, "energy_above_hull_meV_per_atom": 0, "cohesive_energy_eV_per_atom": 4.56, "band_gap_eV": 3.69, "gap_is_direct": false, "least_direct_gap_eV": 3.81, "density_g_per_cm3": 4.65, "volume_Å3_per_atom": 16.91, "magnetic_order": "none", "dimensions_of_bonding": 3, "is_polar": true, "nearest_neighbours_Å": {"As–O": 1.68, "Ba–O": 2.71}, "neighbours": {"Ba1": "10 O at 2.71 to 3.02 Å", "Ba2": "10 O at 2.74 to 3.20 Å [1 more O at 3.56 Å]", "As1, As2, As3 and As6": "3 O at 1.68 to 1.86 Å [AsO₃ trigonal pyramid]", "As4 and As5": "3 O at 1.69 to 1.90 Å [AsO₃ trigonal pyramid]", "O1": "1 As at 1.69 Å and 2 Ba at 2.86 and 2.91 Å", "O2": "1 As at 1.68 Å and 1 Ba at 2.71 Å", "O3, O4, O8 and O9": "2 As at 1.79 to 1.90 Å (117 to 122° apart) and 2 Ba at 2.81 to 3.20 Å", "O5, O7 and O10": "2 As at 1.77 to 1.86 Å (125 to 130° apart) and 1 Ba at 2.87 to 3.06 Å", "O6 and O11": "1 As at 1.69 Å and 3 Ba at 2.72 to 3.00 Å"}, "shortest_distances_of_other_pairs_Å": {"Ba–Ba": 3.91}, "lowest_mixture_of_other_formulas": [{"formula": "As2O3", "space_group": "P2_1/c", "share_of_atoms": 0.497, "formation_energy_eV_per_atom": -1.265, "structure_is_from": "the Materials Project"}, {"formula": "Ba3(AsO4)2", "space_group": "R-3m", "share_of_atoms": 0.456, "formation_energy_eV_per_atom": -2.524, "structure_is_from": "the Materials Project"}, {"formula": "As", "share_of_atoms": 0.047}], "energy_above_that_mixture_meV_per_atom": -11}, "notes_on_the_results": {"notes": ["Through its 10 O, Ba1 shares a face with 1 Ba, edges with 3 Ba and 5 As, and corners with 2 Ba and 5 As. Through its 10 O, Ba2 shares a face with 1 Ba, edges with 3 Ba and 6 As, and corners with 2 Ba and 4 As. Through its 3 O, each As shares edges with 0 to 3 Ba, and corners with 1 to 3 Ba and 2 to 3 As (As–O–As 117 to 130°).", "Another structure of this formula, one from the Materials Project in space group P-1, lies 1 meV per atom below the crystal, which counts as a tie, and has nearly the same volume.", "No moments survive from a start with parallel spins.", "The band gap is indirect, from the zone-boundary point k = (0.5, 0, 0) to Γ. The least direct gap lies at a point near k = (0.26, 0.07, −0.24). Here k is in the reciprocal axes of the conventional cell."]}, "run_times": {"relaxation_and_ground_state": ["The learned potential PET-MAD, first guess at the structure, which DFT may not use (19 atoms): 17 s on 4 vCPUs (AMD EPYC).", "r²SCAN single point, 2 runs (19 atoms): 15 s (36 k-points, spin-polarised) and 22 s (140 k-points) on 16 vCPUs (AMD EPYC).", "r²SCAN relaxation (19 atoms, 36 k-points, 8 steps): 26 s on 16 vCPUs (AMD EPYC).", "r²SCAN single point with band energies, 3 runs (19 atoms, 36 k-points): from 9 s (bands at 15 k-points) to 35 s (bands at 113 k-points) on 16 vCPUs (AMD EPYC), summing to 64 s.", "Together these used 35 vCPU-minutes."]}}